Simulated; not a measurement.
{"formula": "C8H8INO4S", "space_group": "P-1", "property": "Bader charges", "method": {"name": "r²SCAN+rVV10, with Bader's analysis of the density", "program": "our DFT code", "known_error": "In our tests on over 100 crystals, our DFT code's and VASP's mean charges of an element differed by 0.01 e in the median, and by about 0.3 e at most, in perchlorates, where our DFT code's match a calculation with all the electrons."}, "notes": ["Sites are numbered by element in the order of the structure's list, and are given only where an element's atoms differ by 0.05 e or more.", "A Bader charge is not an oxidation state: in a salt it's usually smaller, and in an alloy it also counts how the atoms share the space.", "Our own script averages the atoms' charges, and gives any maximum of the density on a bond between two like atoms of a non-metal or metalloid to those atoms.", "The values leave out spin–orbit coupling.", "The remaining notes are on the crystal's structure and ground state.", "In a crystal of molecules, the gap in r²SCAN+rVV10 was typically 35 to 45% narrower than by G₀W₀ in our tests."], "structure": {"cell": {"a": 5.474, "b": 7.95, "c": 11.859, "alpha": 82.61, "beta": 84.59, "gamma": 89.27}, "sites": [["C", "2i", 0.0028, 0.1203, 0.1439], ["C", "2i", 0.0473, 0.2155, 0.7556], ["C", "2i", 0.1402, 0.8297, 0.1578], ["C", "2i", 0.1421, 0.204, 0.4217], ["C", "2i", 0.1656, 0.9978, 0.1088], ["C", "2i", 0.1882, 0.9248, 0.7724], ["C", "2i", 0.2122, 0.0917, 0.722], ["C", "2i", 0.2688, 0.3571, 0.3537], ["H", "2i", 0.024, 0.2509, 0.105], ["H", "2i", 0.1867, 0.9634, 0.4595], ["H", "2i", 0.1825, 0.5698, 0.4391], ["H", "2i", 0.3162, 0.8299, 0.7455], ["H", "2i", 0.3108, 0.0335, 0.0419], ["H", "2i", 0.2835, 0.3368, 0.2638], ["H", "2i", 0.3596, 0.1283, 0.6564], ["H", "2i", 0.4552, 0.3622, 0.3783], ["O", "2i", 0.0617, 0.792, 0.5253], ["O", "2i", 0.1304, 0.5376, 0.7714], ["O", "2i", 0.2746, 0.0664, 0.4162], ["O", "2i", 0.2962, 0.4125, 0.5987], ["N", "2i", 0.1537, 0.518, 0.3674], ["S", "2i", 0.1, 0.4259, 0.6875], ["I", "2i", 0.3932, 0.6571, 0.0934]], "relaxed_in": "r²SCAN+rVV10", "starting_structure": "a measured one from the Crystallography Open Database"}, "values": {"mean_charges_e": {"C": 0.2, "H": 0.22, "O": -1.32, "N": -1.45, "S": 3.22, "I": 0.16}, "charges_of_unlike_sites_e": {"C1": -0.03, "C2": -0.17, "C3": -0.24, "C4": 1.68, "C5": 0.01, "C6": -0.01, "C7": -0.01, "C8": 0.39, "H1": 0.09, "H2": 0.66, "H3": 0.49, "H4": 0.09, "H5": 0.07, "H6": 0.1, "H7": 0.11, "H8": 0.13, "O1": -1.26, "O2": -1.39, "O3": -1.23, "O4": -1.39}, "mean_basin_volumes_Å3": {"C": 10.0, "H": 5.2, "O": 16.9, "N": 12.6, "S": 5.4, "I": 44.1}}, "ground_state": {"method": "r²SCAN+rVV10", "program": "our DFT code", "energy_above_hull_meV_per_atom": 259, "magnetic_order": "none"}, "notes_on_the_results": {"notes": ["The remaining notes are on the crystal's structure and ground state.", "Its volume ends 6% smaller than in the measured structure from which it began. The calculation leaves out thermal and zero-point expansion."]}, "run_times": {"this_property": ["Our DFT code, r²SCAN+rVV10 single point with Bader charges (46 atoms, 84 k-points): 30 s on 16 vCPUs (AMD EPYC)."]}}